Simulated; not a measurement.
{"material": "amorphous SiO₂/largely crystalline HfO₂ with an oxide layer of Ce, at 10.9×10¹⁴ cations/cm²", "family": "thinner and thicker dipole layers between amorphous silica and largely crystalline hafnia", "design": {"dopant": "Ce", "codopant": null, "share": 50, "cations": 12}, "added_cations_1e14_per_cm2": {"Ce": 10.88}, "method": "Learned potentials made this structure. NEP89 quenched the two films, and PET-MAD relaxed them, and then, with every mass set to 25 u, melted the middle of the stack at 5000 K, held it at 3200 K for 4.5 ps, cooled it to 1400 K in 9 ps and then to 100 K, and relaxed it. r²SCAN at 500 eV (PAW, Γ point, dipole correction) then relaxed it for up to 12 steps, towards 0.12 eV/Å. Atoms tagged 0 stayed where the potentials put them, and those tagged 2 moved as one body. The undoped stacks' and crystalline oxides' values were calculated beforehand in the DFT code, with the same PAW files. A threshold shift is the vacuum step of a blank, which is the same stack with a layer of HfO₂, less this stack's. The blank's layer has as many cations as this one. What HSE06 adds to the blank is taken from a blank with eight. No cell was tested for whether bonds still join the silica to the hafnia.", "check_against_measurements": "At this dose the method failed its check. With La, Al and Y, mean shifts from the blank were 0.37 V off, where predicting no shift gives 0.29, though the three came out in the measured order. From the stack with no layer, which wasn't the check's zero, they were 0.20 V off. The measured values were interpolated or scaled from other doses, and the other elements and quantities are unchecked at this one. No measured shift was compared for Ce.", "limits": "There is no silicon channel, gate metal or fixed charge, and the layer was put at the interface by hand. The potentials have no explicit long-range electrostatics. PET-MAD's energies favour large dipoles more than r²SCAN's do, so it probably exaggerates differences between layers. The slab's free faces can set its gap. The melt's height is fixed by an assumed volume for each oxide, which the added thickness mostly repeats.", "note": "This is one small glass. Its step scatters from glass to glass by 0.6 to 1.2 V, depending on the layer, so only the mean of many is a prediction. A state's shares are as the DFT code divides it among the atoms, and another division would give other shares.", "zero_of_the_shifts": "The blank only adds HfO₂ to HfO₂, which should shift nothing, yet its vacuum step lies 0.41 ± 0.05 V from that of the stack with no layer, for an unknown cause. So the zero of these shifts is unsure by about that much, and those from the blank were mostly more negative than the measured ones.", "threshold_shift_of_all_cells_V": {"mean": -0.742, "standard_error": 0.063, "cells": 125, "mean_from_the_stack_with_no_layer": -0.341}, "r2SCAN": {"vacuum_step_hafnia_less_silica_eV": -0.397, "slab_gap_eV": 1.145, "highest_filled_state_shares": {"Si": 0.0, "O": 0.95, "Hf": 0.05, "Ce": 0.0}, "lowest_empty_state_shares": {"Si": 0.0, "O": 0.03, "Hf": 0.0, "Ce": 0.96}, "threshold_shift_V": -1.26, "largest_force_left_eV_per_angstrom": 0.118, "dopants": {"Ce": {"effective_coordination_number": 5.29, "oxygen_bond_angstrom": 2.24, "share_of_its_oxygens_on_Si": 0.39, "share_of_its_oxygens_on_Hf": 0.32}}, "Si_O_Si_bridges": 40, "oxygens_on_one_Si": 16, "O_O_bonds": 0}, "structure_from_the_learned_potentials": {"cell_angstrom": [10.5, 10.5, 31.0], "elements": "Si O Si Si Si O O O O Si O O Si O O O O O Si O O Si O O Si Si O Si O Si O O O O Si O O Si O Si O O O Si Si O Si Si Si O Si O O O Si O O O O O O O O Si O O O O O Si O O Hf O Hf O O O O O O Hf O O O Hf Hf O Hf O O Hf Hf Hf O O Hf O Hf O O Hf Hf Hf O Hf O O O Hf O O Hf Hf Hf O O O O O O Hf O O Hf O O O O O O O O O O Hf O O Hf Hf O O O O Ce Ce O O Ce O O O O O O O O O O O O O Ce Ce O O O Ce Ce O O O Ce Ce Ce O O Ce Ce O", "tags": "000010011100010000011100110110011101101110000110110000111001101111001000221212122212212122222111211121122122221122122121122111222221111112111111111111111111111111111111111111111111", "positions_angstrom": [[8.664, 9.329, 6.397], [10.185, 8.838, 6.336], [7.684, 6.596, 6.25], [7.259, 2.282, 8.676], [9.4, 8.47, 11.153], [2.057, 10.131, 6.318], [5.978, 1.662, 7.882], [2.781, 4.373, 11.44], [4.109, 6.226, 12.706], [2.839, 2.372, 9.241], [9.453, 3.037, 5.403], [3.985, 9.291, 7.793], [4.941, 5.082, 6.423], [7.765, 1.461, 9.982], [10.035, 4.465, 7.652], [1.264, 8.725, 8.382], [8.048, 9.364, 7.917], [1.68, 3.224, 8.449], [7.469, 8.053, 8.716], [3.859, 0.59, 12.605], [3.218, 7.645, 9.708], [3.435, 0.177, 11.098], [6.226, 5.941, 5.907], [8.746, 0.332, 5.786], [5.307, 4.351, 9.312], [4.257, 4.783, 11.986], [8.416, 2.32, 7.56], [8.304, 0.741, 11.367], [4.21, 3.181, 9.357], [5.539, 1.998, 6.336], [4.389, 0.881, 6.066], [8.823, 3.231, 16.919], [0.389, 7.889, 10.625], [7.666, 5.711, 13.112], [3.386, 0.126, 7.107], [2.687, 1.581, 10.648], [0.606, 4.993, 10.115], [2.026, 5.938, 6.27], [9.424, 10.092, 10.996], [1.273, 9.034, 15.389], [6.805, 3.762, 9.15], [6.88, 1.986, 5.414], [7.811, 8.13, 5.649], [4.512, 8.522, 9.094], [0.859, 4.606, 8.566], [8.998, 1.842, 12.351], [10.0, 2.744, 13.283], [1.22, 8.806, 6.76], [1.202, 4.727, 11.63], [5.205, 5.177, 10.686], [9.922, 4.499, 6.023], [8.8, 5.603, 5.628], [1.813, 5.718, 7.871], [5.887, 7.891, 8.576], [7.335, 3.458, 17.486], [1.02, 5.97, 12.669], [8.346, 6.525, 15.844], [4.932, 5.23, 8.027], [3.539, 5.602, 5.805], [2.183, 9.569, 10.996], [0.387, 1.968, 14.409], [0.9, 5.006, 5.507], [4.588, 9.802, 10.219], [1.732, 8.444, 9.875], [8.105, 7.98, 10.203], [4.992, 3.723, 12.926], [4.967, 3.49, 6.112], [1.839, 7.519, 6.017], [6.598, 8.625, 14.74], [8.409, 1.913, 5.989], [7.998, 6.759, 7.864], [3.024, 1.074, 8.351], [6.158, 5.157, 24.071], [7.27, 3.407, 23.781], [4.452, 10.289, 21.374], [9.991, 10.405, 23.583], [5.766, 10.285, 19.766], [7.601, 1.658, 25.595], [4.409, 8.274, 17.214], [4.792, 1.655, 25.547], [9.99, 3.4, 23.579], [3.494, 10.404, 25.17], [4.475, 5.619, 17.283], [2.022, 10.404, 23.778], [7.272, 10.41, 23.781], [1.792, 8.556, 20.213], [0.907, 1.654, 24.06], [8.093, 3.355, 20.095], [0.908, 8.655, 24.062], [2.35, 8.656, 25.592], [2.349, 1.657, 25.586], [8.746, 3.405, 25.168], [0.908, 5.153, 24.061], [9.619, 3.376, 21.498], [5.857, 1.673, 21.776], [3.587, 1.641, 18.37], [6.159, 8.659, 24.069], [2.583, 2.923, 15.949], [9.68, 6.862, 21.507], [0.6, 5.164, 21.967], [4.742, 10.408, 23.587], [4.476, 6.869, 21.444], [1.814, 5.114, 20.299], [8.746, 10.407, 25.17], [7.603, 5.156, 25.597], [1.716, 1.679, 20.046], [10.044, 1.656, 25.539], [4.793, 5.156, 25.545], [2.021, 6.905, 23.779], [6.156, 1.658, 24.07], [5.433, 3.834, 19.84], [0.938, 1.839, 18.1], [3.495, 6.904, 25.171], [3.492, 3.405, 25.17], [9.721, 10.37, 21.463], [9.989, 6.904, 23.579], [4.792, 8.654, 25.542], [0.602, 8.569, 21.921], [2.349, 5.154, 25.591], [3.313, 8.575, 21.702], [3.329, 1.486, 21.456], [8.748, 6.905, 25.17], [7.602, 8.661, 25.596], [0.656, 10.34, 20.056], [4.392, 3.368, 21.48], [3.314, 5.17, 21.733], [4.741, 6.905, 23.586], [10.044, 5.153, 25.536], [4.741, 3.405, 23.587], [2.021, 3.406, 23.774], [10.044, 8.65, 25.538], [5.89, 8.676, 21.871], [8.574, 8.623, 21.648], [3.024, 6.831, 19.801], [5.834, 6.93, 19.933], [7.162, 1.512, 20.161], [1.356, 8.244, 18.114], [7.27, 6.908, 23.786], [7.166, 8.606, 20.114], [7.09, 5.181, 20.23], [8.394, 6.86, 19.854], [8.607, 1.571, 21.718], [8.328, 10.37, 19.875], [3.162, 9.995, 19.662], [2.626, 7.827, 12.975], [0.467, 3.378, 16.991], [0.631, 1.705, 21.86], [8.559, 5.168, 21.738], [9.648, 7.367, 17.682], [9.258, 3.967, 14.071], [10.289, 8.5, 15.756], [2.185, 7.626, 15.189], [2.937, 3.416, 20.021], [2.041, 10.193, 16.243], [0.526, 3.387, 12.19], [6.718, 2.147, 18.253], [6.896, 1.837, 14.238], [5.861, 5.175, 21.956], [6.162, 3.622, 16.32], [0.423, 3.499, 19.968], [0.456, 6.778, 19.932], [5.78, 6.045, 14.842], [4.189, 3.588, 17.871], [4.138, 10.285, 17.664], [7.081, 10.472, 12.089], [2.119, 4.762, 18.13], [4.458, 0.649, 15.51], [6.307, 7.304, 13.147], [2.638, 6.748, 17.336], [7.538, 8.276, 17.949], [7.256, 4.981, 18.144], [1.474, 9.607, 13.849], [5.815, 0.109, 13.86], [6.794, 3.898, 14.246], [2.482, 1.308, 14.64], [0.26, 5.886, 16.656], [4.489, 8.669, 13.109], [6.27, 7.002, 16.688], [9.634, 6.355, 14.24], [9.11, 7.903, 12.628]]}, "structure_after_r2SCAN": {"cell_angstrom": [10.5, 10.5, 31.0], "elements": "Si O Si Si Si O O O O Si O O Si O O O O O Si O O Si O O Si Si O Si O Si O O O O Si O O Si O Si O O O Si Si O Si Si Si O Si O O O Si O O O O O O O O Si O O O O O Si O O Hf O Hf O O O O O O Hf O O O Hf Hf O Hf O O Hf Hf Hf O O Hf O Hf O O Hf Hf Hf O Hf O O O Hf O O Hf Hf Hf O O O O O O Hf O O Hf O O O O O O O O O O Hf O O Hf Hf O O O O Ce Ce O O Ce O O O O O O O O O O O O O Ce Ce O O O Ce Ce O O O Ce Ce Ce O O Ce Ce O", "tags": "000010011100010000011100110110011101101110000110110000111001101111001000221212122212212122222111211121122122221122122121122111222221111112111111111111111111111111111111111111111111", "positions_angstrom": [[8.664, 9.329, 6.397], [10.185, 8.838, 6.336], [7.684, 6.596, 6.25], [7.259, 2.282, 8.676], [9.422, 8.377, 11.135], [2.057, 10.131, 6.318], [5.978, 1.662, 7.882], [2.703, 4.238, 11.286], [3.898, 5.976, 12.736], [2.843, 2.374, 9.239], [9.453, 3.037, 5.403], [3.985, 9.291, 7.793], [4.941, 5.082, 6.423], [7.747, 1.373, 9.916], [10.035, 4.465, 7.652], [1.264, 8.725, 8.382], [8.048, 9.364, 7.917], [1.68, 3.224, 8.449], [7.469, 8.053, 8.716], [3.777, 0.465, 12.585], [3.224, 7.623, 9.702], [3.402, 0.137, 11.053], [6.226, 5.941, 5.907], [8.746, 0.332, 5.786], [5.306, 4.345, 9.304], [4.161, 4.622, 11.896], [8.416, 2.32, 7.56], [8.245, 0.6, 11.278], [4.236, 3.156, 9.335], [5.539, 1.998, 6.336], [4.389, 0.881, 6.066], [8.267, 2.881, 16.508], [0.437, 7.801, 10.62], [7.656, 5.514, 13.017], [3.386, 0.126, 7.107], [2.703, 1.57, 10.642], [0.5, 4.898, 10.111], [2.026, 5.938, 6.27], [9.439, 10.001, 10.966], [0.908, 8.775, 15.134], [6.811, 3.755, 9.189], [6.88, 1.986, 5.414], [7.811, 8.13, 5.649], [4.512, 8.522, 9.094], [0.859, 4.606, 8.566], [8.875, 1.757, 12.24], [9.932, 2.536, 13.189], [1.22, 8.806, 6.76], [1.126, 4.53, 11.582], [5.126, 5.204, 10.662], [9.922, 4.499, 6.023], [8.8, 5.603, 5.628], [1.813, 5.718, 7.871], [5.887, 7.891, 8.576], [6.781, 2.889, 17.129], [0.912, 5.737, 12.632], [8.02, 6.24, 15.842], [4.932, 5.23, 8.027], [3.539, 5.602, 5.805], [2.139, 9.573, 10.921], [0.155, 1.638, 14.327], [0.9, 5.006, 5.507], [4.578, 9.794, 10.204], [1.737, 8.415, 9.846], [8.128, 7.913, 10.182], [4.994, 3.524, 12.684], [4.967, 3.49, 6.112], [1.839, 7.519, 6.017], [6.454, 8.387, 14.45], [8.409, 1.913, 5.989], [7.998, 6.759, 7.864], [3.024, 1.074, 8.351], [5.52, 4.583, 23.684], [6.632, 2.833, 23.394], [3.819, 9.776, 21.05], [9.354, 9.83, 23.196], [5.099, 9.729, 19.416], [6.963, 1.084, 25.208], [3.966, 7.73, 16.881], [4.154, 1.08, 25.16], [9.352, 2.826, 23.192], [2.856, 9.83, 24.783], [3.916, 5.118, 16.862], [1.384, 9.829, 23.391], [6.634, 9.835, 23.394], [1.184, 8.056, 19.858], [0.269, 1.08, 23.673], [7.544, 2.818, 19.686], [0.27, 8.08, 23.676], [1.712, 8.081, 25.206], [1.711, 1.083, 25.199], [8.108, 2.83, 24.781], [0.27, 4.579, 23.674], [9.055, 2.827, 21.087], [5.213, 1.068, 21.443], [3.26, 1.117, 17.983], [5.521, 8.084, 23.682], [2.309, 2.634, 15.691], [9.082, 6.301, 21.113], [-0.014, 4.605, 21.55], [4.104, 9.833, 23.2], [3.858, 6.324, 21.047], [1.199, 4.547, 19.885], [8.108, 9.832, 24.783], [6.965, 4.581, 25.21], [1.171, 1.026, 19.661], [9.406, 1.081, 25.152], [4.155, 4.582, 25.159], [1.383, 6.33, 23.392], [5.518, 1.083, 23.683], [4.934, 3.071, 19.551], [0.542, 1.363, 17.662], [2.857, 6.329, 24.784], [2.854, 2.83, 24.783], [9.063, 9.843, 21.089], [9.351, 6.329, 23.192], [4.154, 8.08, 25.156], [-0.009, 8.01, 21.528], [1.711, 4.58, 25.205], [2.704, 8.045, 21.285], [2.688, 0.962, 21.163], [8.11, 6.33, 24.784], [6.964, 8.086, 25.21], [-0.075, 9.761, 19.611], [3.741, 2.797, 21.125], [2.698, 4.622, 21.302], [4.103, 6.33, 23.199], [9.406, 4.578, 25.149], [4.103, 2.83, 23.2], [1.383, 2.832, 23.388], [9.406, 8.075, 25.152], [5.251, 8.091, 21.493], [7.968, 8.058, 21.284], [2.418, 6.322, 19.406], [5.219, 6.351, 19.506], [6.518, 1.039, 19.829], [0.829, 7.844, 17.747], [6.632, 6.334, 23.399], [6.55, 8.066, 19.808], [6.497, 4.6, 19.93], [7.767, 6.301, 19.478], [7.967, 1.06, 21.352], [7.634, 9.854, 19.564], [2.43, 9.652, 19.358], [2.451, 7.621, 12.81], [-0.007, 2.936, 16.627], [0.009, 1.126, 21.422], [7.954, 4.605, 21.381], [9.166, 7.17, 17.404], [9.274, 3.773, 14.015], [9.895, 8.294, 15.448], [1.741, 7.339, 14.901], [2.325, 2.827, 19.628], [1.73, 9.836, 16.043], [0.544, 3.14, 12.153], [6.25, 1.522, 17.821], [6.856, 1.565, 14.077], [5.225, 4.635, 21.561], [5.645, 3.124, 15.938], [-0.201, 2.996, 19.509], [-0.148, 6.276, 19.493], [5.664, 5.668, 14.64], [3.686, 3.082, 17.506], [3.784, 9.753, 17.398], [7.025, 10.285, 11.934], [1.54, 4.269, 17.761], [4.198, 0.234, 15.325], [6.118, 6.996, 12.995], [2.104, 6.268, 16.999], [6.938, 7.919, 17.699], [6.531, 4.374, 17.842], [1.229, 9.397, 13.629], [5.748, -0.148, 13.734], [6.746, 3.624, 14.102], [2.31, 0.946, 14.464], [-0.066, 5.622, 16.22], [4.324, 8.455, 12.87], [5.809, 6.368, 16.672], [9.515, 6.139, 14.15], [9.175, 7.756, 12.581]]}, "run_times": ["melt and quench of 2 cells with the learned potential PET-MAD, 64 runs (180 atoms): 2,544 to 5,465 s each on 4 vCPUs (AMD EPYC, Intel Xeon).", "r²SCAN relaxation, 127 runs (180 atoms): 558 to 12,392 s each on 16 vCPUs (AMD EPYC, Intel Xeon).", "HSE06 single point, 4 runs (180 atoms): 775 to 987 s each on 16 vCPUs (AMD EPYC, Intel Xeon)."]}